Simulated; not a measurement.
{"formula": "Ca2AlSn", "space_group": "P2_1/m", "property": "Mössbauer parameters", "of": {"nucleus": "119Sn"}, "method": {"name": "r²SCAN", "program": "dft", "known_error": "In our tests its isomer shifts missed 27 measured ones by 0.12 mm/s on average, and its splittings were typically a quarter off, and too large for tin(II)."}, "notes": ["The parameters are for atoms at rest. Velocities are for the γ ray of 23.87 keV. The splitting has the sign of eQVzz, for the excited level's tabulated quadrupole moment Q of −132 mb (Stone, IAEA, INDC(NDS)-0833, 2021).", "The isomer shift is against CaSnO₃ or SnO₂, from the density at the nucleus by a straight line that is fitted to the measured shifts of 27 sites. How well it ranks similar crystals hasn't been tested.", "Spin–orbit coupling is left out, which can move the gradients at and beside Sn. In our tests it moved some heavy elements' by next to nothing, and Bi's in Bi₂Se₃ by over half."], "values": {"sites": {"Sn": {"isomer_shift_mm_per_s": 1.85, "quadrupole_splitting_mm_per_s": 0.18, "Vzz_1e21_V_per_m2": -2.15, "asymmetry": 0.14, "Vzz_axis": "at 53° to its shortest bond (to Al)"}}}, "structure": {"cell": {"a": 6.204, "b": 4.39, "c": 9.033, "beta": 107.3}, "sites": [["Ca", "2e", 0.211, 0.25, 0.4301], ["Ca", "2e", 0.7082, 0.25, 0.9293], ["Al", "2e", 0.6388, 0.25, 0.2865], ["Sn", "2e", 0.1419, 0.25, 0.7861]], "relaxed_in": "r²SCAN", "starting_structure": "a guess, made by putting other elements into a known structure and scaling its cell"}, "ground_state": {"method": "r²SCAN", "program": "dft", "energy_above_hull_meV_per_atom": 63, "magnetic_order": "none"}, "notes_on_the_results": {"notes": ["By Löwdin's projections, Sn's valence shell holds 1.35 s and 3.30 p electrons, of which the p orbital along the axis of Vzz holds 1.14 electrons, and the two across it 1.08 each on average. These counts move charge from anions to cations, so they compare only between sites with like neighbours, and to about 0.03 electron. In our tests an imbalance of under 0.2 electron followed the gradient poorly. In a few test crystals an s electron was worth about +3.6 mm/s of shift, and a p electron −0.4."]}, "run_times": {"this_property": ["r²SCAN single point with electric field gradients, 2 runs (8 atoms): 14 s (864 k-points) and 25 s (1,680 k-points) on 16 vCPUs (Intel Xeon).", "r²SCAN single point (8 atoms, 378 k-points): 9 s on 16 vCPUs (Intel Xeon).", "Together these used 13 vCPU-minutes."]}}